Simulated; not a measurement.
{"formula": "BaSr2Mg2Ga2", "space_group": "R-3m", "property": "optical response and colour of a metal", "method": {"name": "r²SCAN", "program": "dft", "known_error": "In our tests on 21 metals, its reflectance near 633 nm missed the measured one by 4 percentage points in the median, but by 19 to 28 in copper, TiN and AuAl₂, and in an earlier test by 38 in VN."}, "notes": ["The spectrum is that of independent particles, without local fields or spin–orbit coupling. The free electrons' damping isn't calculated, but taken as 0.1 eV. The transitions between bands are smeared by 0.1 eV, and their lifetimes, which would smooth peaks and dips, are left out.", "A reflectance is a flat surface's at normal incidence, and the colour is that of its mirror reflection in daylight. They and ε are means over polarisations. The film is free-standing and has that mean ε, and the sunlight is AM1.5G. The sphere is far smaller than the wavelength, and a value for a range is a mean over photon energy. The dip is the lowest clear local minimum from 390 to 750 nm, and its place is only rough.", "The lowest plasmon is taken as the first energy at which ε₁ rises through zero with an ε₂ under 2, or under 5 if that zero is sharp. The strongest peak of energy loss can lie far higher. Over 8 eV ε₁ often grazes zero, so the plasmon can be many eV wide, and another zero could have counted. Its energy hasn't been tested against measurement."], "values": {"unscreened_plasma_energy_of_free_electrons_eV": 1.98, "least_unscreened_plasma_energy_over_polarisations_eV": 1.71, "polarisation_of_plasmon_and_onset": "across c", "lowest_plasmon_eV": 10.08, "interband_onset_eV": null, "reflectance_percent": {"450 nm": 49, "550 nm": 51, "633 nm": 55, "650 nm": 56}, "permittivity_at_633_nm": {"ε1": -3.9, "ε2": 16}, "dip_in_reflectance": {"wavelength_nm": 460, "reflectance_percent": 47}, "interband_ε2": {"0.5 eV": 19, "0.75 eV": 24, "1 eV": 24, "1.25 eV": 26, "1.5 eV": 22, "2 eV": 15, "3 eV": 8.6, "5 eV": 3.9}, "plasmonic_quality_−ε1/ε2_at_633_nm": 0.25, "colour_CIELAB": {"L*": 77, "a*": 2, "b*": 2, "C*": 3}, "sunlight_absorbed_by_an_opaque_piece_percent": 47, "daylight_through_a_10_nm_film_percent": 33, "width_of_hyperbolic_range_eV": 0.0, "absorption_of_a_small_sphere_in_water_um2_per_um3": {"400 to 700 nm": 23, "700 to 1350 nm": 5.4}, "mean_interband_ε2_from_800_to_2500_nm": 23}, "structure": {"cell": {"a": 4.973, "c": 32.703}, "sites": [["Ba", "3a", 0, 0, 0], ["Sr", "6c", 0, 0, 0.1268], ["Mg", "6c", 0, 0, 0.406], ["Ga", "6c", 0, 0, 0.2558]], "relaxed_in": "r²SCAN", "starting_structure": "a calculated one from the Alexandria database"}, "ground_state": {"method": "r²SCAN", "program": "dft", "energy_above_hull_meV_per_atom": 68, "magnetic_order": "none"}, "notes_on_the_results": {"notes": ["The free electrons' plasma energy is 1.98 eV (2.1 across c and 1.7 along c). The plasmon is given for light polarised across c, where the crystal conducts best. That polarisation's ε₁ first rises through zero at 0.44 eV, but with an ε₂ of 31 that is too damped to count as a plasmon. The lowest zero that is sharp, or has little loss, is the plasmon at 10.08 eV.", "Up to 8 eV, the mean ε₂ of the transitions between bands has a local peak of 27 at 0.9 eV. For light polarised across c, the ε₂ of the transitions between bands is already over 1 at 0.3 eV, the lowest energy that is looked at, so no onset is given. A clear window, in which it stays under 1 just above the plasmon, is looked for only where the plasmon lies under 5 eV.", "At 633 nm, depending on the polarisation, it reflects 57% across c and 53% along c, a contrast of 4 points.", "The absorption of a small sphere of it in water has no strong, clear peak between 0.5 and 5 eV, but rises to 125 μm² per μm³ by 5 eV. The sphere's plasmon needs ε₁ near −3.5 and a small ε₂.", "From 1.64 eV to 1.79 eV, ε₁ is negative for one polarisation and positive for another, and that is the widest of several such stretches. But to count as hyperbolic it has to be larger in size than ε₂ in both, and no such range is 0.05 eV wide. Within that stretch it comes nearest at 1.73 eV, where ε is −2.3 + 21i across c and 2.9 + 22i along c."]}, "run_times": {"this_property": ["r²SCAN single point with independent-particle optics (7 atoms, 338 k-points, 169-point k-mesh for the optics, 117 bands, k·p interpolation between the k-points): 38 s on 4 vCPUs (AMD EPYC)."]}}